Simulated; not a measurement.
{"formula": "La2Zn2Ge", "space_group": "C2/m", "property": "Bader charges", "method": {"name": "r²SCAN, with Bader's analysis of the density", "program": "our DFT code", "known_error": "In our tests on over 100 crystals, our DFT code's and VASP's mean charges of an element differed by 0.01 e in the median, and by about 0.3 e at most, in perchlorates, where our DFT code's match a calculation with all the electrons."}, "notes": ["Sites are numbered by element in the order of the structure's list, and are given only where an element's atoms differ by 0.05 e or more.", "A Bader charge is not an oxidation state: in a salt it's usually smaller, and in an alloy it also counts how the atoms share the space.", "Our own script averages the atoms' charges, and gives any maximum of the density on a bond between two like atoms of a non-metal or metalloid to those atoms.", "Electrons between the atoms, as in an electride, count as an atom's unless the density has a maximum there."], "caution": "The crystal's structure or ground state is in some doubt; see the notes after the results.", "structure": {"cell": {"a": 11.536, "b": 4.216, "c": 11.445, "beta": 114.75}, "sites": [["La", "4i", 0.097, 0, 0.3975], ["La", "4i", 0.2992, 0, 0.8616], ["Zn", "4i", 0.0317, 0, 0.9104], ["Zn", "4i", 0.3684, 0, 0.3761], ["Ge", "4i", 0.4264, 0, 0.1815]], "relaxed_in": "r²SCAN", "starting_structure": "a calculated one from the Alexandria database"}, "values": {"mean_charges_e": {"La": 1.35, "Zn": -0.72, "Ge": -1.27}, "charges_of_unlike_sites_e": {"La1": 1.26, "La2": 1.44, "Zn1": -0.43, "Zn2": -1.0}, "mean_basin_volumes_Å3": {"La": 25.7, "Zn": 23.9, "Ge": 27.1}}, "ground_state": {"method": "r²SCAN", "program": "our DFT code", "energy_above_hull_meV_per_atom": 74, "magnetic_order": "ferromagnetic", "kind_of_order_is_decided_in_this_method": false}, "notes_on_the_results": {"notes": ["The remaining notes are on the crystal's structure and ground state.", "The magnetic order is undecided, since the lowest states are too close to rank with confidence. DFT often gives a metal weak moments that the real one lacks, so this one's may not be real."]}, "run_times": {"this_property": ["Our DFT code, r²SCAN single point with Bader charges (10 atoms, 400 k-points, spin-polarised): 86 s on 16 vCPUs (AMD EPYC)."]}}